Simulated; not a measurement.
{"material": "amorphous Si₈₃Zr₁₇ oxynitride with 16% N", "nominal_atomic_percent": {"N": 10.39, "O": 54.55, "Si": 29.1, "Zr": 5.96}, "how_its_cells_were_made": "The learned potential PET-MAD-S 1.6 cooled 6 melts of about 98 atoms (starting temperature 4000 to 4500 K) at 88 to 99 K/ps, with its pressure corrected to DFT's, to 45% of their starting temperature, and then to 300 K in a few ps. VASP, in r²SCAN+rVV10 without spin, then relaxed each glass's atoms and volume at 0 K. Springs kept the hot anions from pairing. So fast a quench leaves more disorder than a real glass has, and the composition may really crystallise or unmix.", "cell": "Number 3 of 6. One cell's values scatter about the glass's.", "atoms_in_the_cell": {"N": 10, "O": 53, "Si": 28, "Zr": 6}, "structure": {"method": "A learned potential's quench, last relaxed in r²SCAN+rVV10 by our DFT code.", "cubic_cell_side_angstrom": 11.14, "positions_angstrom": {"N": [[4.88, 8.92, 8.37], [10.41, 7.91, 9.98], [10.73, 10.68, 10.24], [8.27, 9.13, 0.09], [7.23, 7.26, 9.01], [5.6, 5.27, 9.99], [4.8, 9.24, 3.39], [4.23, 3.96, 3.19], [7.45, 7.91, 2.53], [3.7, 8.01, 5.91]], "O": [[3.54, 11.09, 7.42], [11.1, 7.32, 3.45], [2.82, 10.48, 1.89], [5.42, 5.51, 1.43], [1.48, 7.69, 8.0], [5.2, 6.39, 7.37], [1.63, 9.6, 6.26], [5.61, 7.88, 0.08], [2.39, 3.21, 5.0], [10.1, 6.51, 7.9], [1.13, 3.43, 7.21], [8.86, 1.47, 10.25], [3.93, 1.91, 0.07], [0.72, 8.86, 0.95], [8.36, 10.19, 6.32], [2.88, 4.55, 10.89], [0.58, 4.79, 9.36], [4.5, 0.94, 2.81], [5.99, 2.38, 4.43], [7.78, 3.73, 5.88], [6.79, 4.77, 3.65], [7.7, 6.37, 0.33], [7.58, 2.52, 8.25], [10.59, 2.53, 2.47], [3.16, 10.96, 4.67], [9.77, 7.21, 1.33], [7.26, 9.97, 4.09], [8.49, 9.82, 8.91], [8.48, 2.6, 3.74], [1.77, 5.32, 3.5], [9.87, 0.58, 7.88], [2.56, 7.81, 3.5], [8.65, 7.84, 5.1], [0.07, 2.22, 9.3], [10.89, 2.82, 5.04], [10.48, 9.1, 7.5], [2.78, 10.28, 9.83], [2.02, 2.89, 2.45], [0.45, 3.83, 0.57], [4.88, 6.57, 3.87], [6.29, 10.43, 1.57], [6.41, 2.42, 10.53], [0.98, 6.33, 0.29], [0.97, 1.22, 0.75], [5.3, 10.9, 9.83], [5.88, 2.66, 1.71], [9.77, 3.88, 7.71], [1.28, 6.94, 5.6], [9.72, 4.86, 3.73], [6.32, 8.45, 6.07], [7.48, 5.09, 7.93], [1.44, 1.06, 6.16], [8.55, 4.13, 10.14]], "Si": [[5.07, 2.43, 3.1], [8.19, 3.72, 7.39], [0.73, 2.57, 1.53], [4.04, 10.32, 8.81], [4.03, 7.94, 4.19], [11.01, 7.78, 8.3], [7.86, 2.69, 9.87], [9.34, 10.24, 7.55], [6.46, 9.34, 2.8], [7.26, 3.37, 4.42], [7.64, 9.09, 5.38], [2.49, 10.97, 6.15], [6.05, 6.34, 0.1], [8.21, 7.8, 1.06], [6.2, 5.98, 8.55], [9.97, 3.25, 3.76], [1.3, 4.85, 10.83], [10.22, 0.95, 9.47], [3.76, 10.63, 3.19], [2.56, 3.92, 3.56], [1.15, 2.6, 5.83], [5.04, 7.99, 6.97], [2.06, 8.05, 6.48], [0.08, 3.57, 8.4], [11.13, 7.57, 0.41], [5.34, 5.27, 3.08], [9.55, 9.48, 10.22], [1.37, 6.83, 3.98]], "Zr": [[5.51, 0.85, 0.51], [9.22, 6.8, 3.55], [8.85, 6.05, 9.41], [4.68, 3.74, 0.1], [6.54, 9.03, 9.81], [1.56, 10.54, 0.27]]}}, "density": {"method": "The volume that VASP's r²SCAN+rVV10 gave after the learned potential's quench.", "known_error": "It was 4% from the measured density (root mean square) in 45 oxide glasses and dense films.", "g_per_cm3": 2.79}, "thermal_conductivity": {"method": "Calculated by the harmonic theory of Allen and Feldman, in r²SCAN+rVV10 without spin, by our plane-wave PAW DFT code. That relaxed the cell's atoms again at its volume, to 0.003 eV/Å, and found its force constants by perturbation theory, at 500 eV and Γ. They were interpolated to 4×4×4 wavevectors, with the long-ranged forces of the Born charges. A mode's diffusivity sums its couplings to the others by the heat flux, and we gave that sum's delta function a Gaussian's standard deviation of 1.5 meV, which is four spacings of the lower half of the modes. The modes have Bose–Einstein statistics, and the structure is frozen at every temperature. Anharmonicity, the long free paths of sound waves, any electrons' heat and a film's interfaces are left out.", "known_error": "It usually reads low, and it failed its check on films. For about 55 bulk oxide glasses at room temperature, it gave a median 0.8 of the measured value, and 0.65 to 1.1 for eight in ten. About a quarter of those were measured as diffusivities, which we multiplied by our own heat capacities. For 19 oxide and nitride films the median was 0.8 too, but that range was 0.5 to 1.6, and it predicted the changes between one laboratory's films no better than assuming none. In–Zn and In–Ga–Zn oxides read 0.45 to 0.75, and no oxide of Hf or Zr could be checked. Other temperatures are nearly unchecked, and the cold values can be much lower still, as Si₃N₄'s was at 100 K.", "at_300_k_w_per_m_k": 0.906, "along_x_y_and_z_at_300_k_w_per_m_k": [0.906, 0.897, 0.917], "by_temperature_w_per_m_k": {"100 K": 0.448, "150 K": 0.627, "200 K": 0.75, "250 K": 0.839, "300 K": 0.906, "400 K": 0.999, "500 K": 1.06, "600 K": 1.09}}, "dielectric_response": {"method": "Perturbation theory in r²SCAN+rVV10 by our DFT code, on a shifted 2×2×2 mesh, with the ions' part from the harmonic modes at Γ. One soft mode can dominate that part in a cell.", "known_error": "These weren't themselves checked against measurements. In 356 oxide cells both constants were a median 2% above those of a method in VASP, whose static constant erred by about 25% against measured oxides. That one was 1.6 to 1.8 times too high for five of nine films with much La or Zr, and only 0.4 to 0.6 of the four highest measured constants, those of Nb₂O₅, SrTa₂O₆, LaLuO₃ and a bismuth borate.", "electronic_dielectric_constant": 2.74, "static_dielectric_constant": 6.2, "mean_born_charges_e": {"N": -2.21, "O": -1.83, "Si": 3.31, "Zr": 4.47}}, "run_times": ["r²SCAN+rVV10 relaxation, perturbation theory with a field and Allen–Feldman sums in our DFT code (97 atoms): 438 s on 16 vCPUs (AMD EPYC)."]}